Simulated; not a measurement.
{"formula": "NbSn2", "space_group": "Fddd", "property": "orbital make-up of the electronic states", "method": {"name": "r²SCAN, with Löwdin's projections of the states", "program": "our DFT code", "known_error": "In our tests on 61 crystals, our DFT code and VASP agreed within 0.05 eV on a centre and 1 point on a share nine times in ten, but another choice of orbitals often changes a share by 10 to 60% of itself, and typically moves a centre by 0.1 eV, or by 0.3 for an early metal's d and 0.7 for a metal's p."}, "notes": ["Our DFT code projects the states on free atoms' orbitals, made orthogonal by Löwdin's method, and our own script averages over energy, so counts and shares are approximate.", "A shell's centre is the mean energy of the middle 80% of its filled states, over all its element's atoms, and its marks are the means around their 10% and 90% points. Its count includes its share of the bonds, so a formally empty shell has one too.", "Energies are from the Fermi level, and states are counted down to −17 eV. A shell may have gaps between its marks, so its centre is a mean and needn't be a level. Weight in a distant band can pull a mark far out, and the centre too.", "Densities of states are of both spins, and are converged to about 5%, except beside narrow peaks and in dips. Those at the Fermi level are averaged over about 0.1 eV, so beside a steep edge they take in its tail.", "The rest of the states lies in shells that aren't named, such as most elements' outer s, or in no orbital, as between the atoms. Most metals' empty p shells aren't projected on, so their neighbours' counts and shares take in part of that weight.", "These states are calculated without spin–orbit coupling, which would split Sn 5p."], "caution": "The crystal's structure or ground state is in some doubt; see the notes after the results.", "values": {"filled_shells": {"Nb 4d": {"electrons_per_atom": 4.5, "centre_eV": -2.09, "lower_mark_eV": -5.6, "upper_mark_eV": -0.5}, "Sn 5s": {"electrons_per_atom": 1.4, "centre_eV": -7.21, "lower_mark_eV": -9.6, "upper_mark_eV": -3.3}, "Sn 5p": {"electrons_per_atom": 2.5, "centre_eV": -2.87, "lower_mark_eV": -7.2, "upper_mark_eV": -0.8}}, "states_at_the_fermi_level_per_eV_per_atom": 0.54, "mean_states_per_eV_per_atom_in_ranges_from_the_fermi_level": {"−1.5 to 0 eV": 0.69, "−0.3 to 0 eV": 0.49, "0 to 0.3 eV": 0.49, "0 to 1.5 eV": 0.48}, "shares_at_the_fermi_level_percent": {"Nb 4d": 54, "Sn 5p": 39, "Sn 5s": 4, "the rest": 3}, "states_at_the_fermi_level_per_eV_per_atom_of_its_element": {"Nb 4d": 0.88, "Sn 5s": 0.029, "Sn 5p": 0.32}}, "structure": {"origin_choice": 2, "cell": {"a": 5.701, "b": 9.873, "c": 19.209}, "sites": [["Nb", "16g", 0.125, 0.125, 0.2523], ["Sn", "16f", 0.125, 0.2932, 0.125], ["Sn", "16g", 0.125, 0.125, 0.5422]], "relaxed_in": "r²SCAN", "starting_structure": "a measured one from the Crystallography Open Database"}, "ground_state": {"method": "r²SCAN", "program": "our DFT code", "energy_above_hull_meV_per_atom": 0, "magnetic_order": "none"}, "notes_on_the_results": {"notes": ["Within 1.5 eV of the Fermi level the density of states, per eV and atom and averaged over about 0.1 eV, is highest (1.05) at the lower end of that range. Within 1.5 eV of the Fermi level it is lowest (0.36) at +1.00 eV.", "The remaining notes are on the crystal's structure and ground state.", "Only estimates put some other structures of this formula higher, so one may still be lower. They rest on stored DFT results in our DFT code's r²SCAN+rVV10, shifted by a fit to the scale of our DFT code's r²SCAN. Only the shift depends on structures that a learned potential relaxed."]}, "run_times": {"this_property": ["Our DFT code, r²SCAN single point with density of states (12 atoms, 8×8×8 k-mesh, 14×14×14 k-mesh for the density of states): 59 s on 16 vCPUs (AMD EPYC)."]}}